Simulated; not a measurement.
{"formula": "CeY2PuP4", "space_group": "P2/m", "property": "band gap", "method": {"name": "HSE06, without phonons or spin–orbit coupling", "program": "dft", "known_error": "In our tests HSE06 closed several narrow gaps, of up to 0.3 eV, and an optical one of 0.75 eV. A zero can also be false where the real crystal has a lower symmetry."}, "notes": ["The run keeps the crystal's symmetry, so it could miss a gap that needs orbitals or charges to order.", "The remaining notes are on the crystal's structure and ground state.", "r²SCAN leaves the 4f electron of trivalent Ce at the Fermi level, which can make an insulator a metal. A partly filled 4f shell has several states in r²SCAN, and a calculation can end in one that is up to 0.1 eV per atom above the lowest.", "A partly filled 5f shell has several states in r²SCAN, and a calculation can end in one that is up to 0.1 eV per atom above the lowest, with another gap and another ranking of the magnetic orders. In our tests, r²SCAN's volumes for metals with moments on plutonium ran from 6% too small to 10% too large.", "The ground state's moments on plutonium are the spins alone, without the orbital moments that spin–orbit coupling brings. The real moments on plutonium, and their order, may be quite different, and in many such metals they vanish.", "DFT can miss strong correlation in the 5f bands of plutonium, so the real states at the Fermi level may be quite different.", "r²SCAN can give a metal moments that are too large, or that the real one lacks, and can choose the wrong order."], "structure": {"cell": {"a": 7.051, "b": 4.077, "c": 7.058, "beta": 109.52}, "sites": [["Ce", "1a", 0, 0, 0], ["Y", "1e", 0.5, 0.5, 0], ["Y", "1g", 0.5, 0, 0.5], ["Pu", "1f", 0, 0.5, 0.5], ["P", "2m", 0.2541, 0, 0.7498], ["P", "2n", 0.2548, 0.5, 0.2543]], "relaxed_in": "r²SCAN", "starting_structure": "a calculated one from the Alexandria database"}, "values": {"band_gap_eV": 0.0}, "ground_state": {"method": "r²SCAN", "program": "dft", "energy_above_hull_meV_per_atom": 6, "band_gap_eV": 0.0, "band_gap_with_spin_orbit_eV": 0.0, "magnetic_order": "antiferromagnetic"}, "run_times": {"this_property": ["HSE06 single point with band energies (32 atoms, 18 k-points, bands at 11 k-points, spin-polarised): 7.3 h on 32 vCPUs (AMD EPYC).", "PBEsol+U single point, with its SCF unconverged (32 atoms, 4 k-points, spin-polarised): 23 min on 4 vCPUs (AMD EPYC).", "PBEsol+U single point, with its SCF unconverged (32 atoms, 4 k-points, spin-polarised): 9.9 min on 16 vCPUs (Intel Xeon).", "PBEsol+U single point (32 atoms, 4 k-points, spin-polarised): 21 min on 16 vCPUs (AMD EPYC).", "PBEsol+U single point, 2 runs (32 atoms, 4 k-points, spin-polarised): 49 s to 2.6 min each on 4 vCPUs.", "PBEsol+U search for the lowest filling of the orbitals (32 atoms, 4 k-points, spin-polarised, light settings): 17 min on 4 vCPUs (Intel Xeon).", "HSE06 single point with band energies, with its SCF unconverged, 2 runs (32 atoms, 18 k-points, bands at 11 k-points, spin-polarised): 6.2 to 10 min each on 32 vCPUs (AMD EPYC).", "Together these used 253 vCPU-hours."]}}